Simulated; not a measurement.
{"formula": "NdBr3", "space_group": "Cmcm", "property": "refractive index and optical absorption", "method": {"name": "r²SCAN+rVV10 by independent particles, moved to HSE06's gap, without excitons, local fields, phonons or spin–orbit coupling", "program": "our DFT code"}, "notes": ["Local fields would lower the index and the absorption most for light polarised perpendicular to its layers. In our tests on four layered semiconductors, that index less the one within the layers was 0.2 to 0.6 too high, so a large birefringence may be half the real one, and a small one many times too small or of the wrong sign. The 4f electrons of Nd are held in the core, so every transition from or to them is missing, and the real crystal can absorb light below these onsets.", "The onsets share the error of HSE06's gap. In our tests on six semiconductors with 4f electrons in the core, HSE06's gap was narrower than the measured one, mostly an edge of absorption, by 0.35 eV on average and by up to 0.6.", "Coordinates of k are in the reciprocal axes of the conventional cell.", "The remaining notes are on the crystal's structure and ground state.", "Nd is calculated as trivalent, with its 4f electrons held in the core, so their moment and levels are left out. Its PAW file is pslibrary's, regenerated with an added f projector that was set by agreement with VASP.", "The gap in r²SCAN+rVV10 is usually too narrow, but the 4f levels that are left out, above all Pr's and Tb's, can really lie inside a wide gap, and make the real one narrower still."], "values": {"refractive_index_at_long_wavelengths": 2.07, "electronic_permittivity": 4.27, "refractive_index_at_589_nm": 2.13, "refractive_index_at_589_nm_by_polarisation": {"along a": 2.18, "along b": 2.07, "along c": 2.14}, "birefringence_at_long_wavelengths": 0.1, "birefringence_at_589_nm": 0.112, "abbe_number": 24, "onset_of_direct_absorption_at_1_per_μm_eV": 4.43, "onset_above_band_gap_eV": 0.77, "onset_of_direct_absorption_at_10_per_μm_eV": 4.89, "direct_absorption_at_589_nm_per_μm": 0, "efficiency_of_an_ideal_solar_cell_0.5_μm_thick_by_direct_absorption_percent": 0.0}, "structure": {"cell": {"a": 4.113, "b": 12.658, "c": 9.165}, "sites": [["Nd", "4c", 0, 0.2433, 0.25], ["Br", "4c", 0, 0.5801, 0.25], ["Br", "8f", 0, 0.1447, 0.5648]], "relaxed_in": "r²SCAN+rVV10", "starting_structure": "a calculated one from the Materials Project"}, "ground_state": {"method": "r²SCAN+rVV10", "program": "our DFT code", "energy_above_hull_meV_per_atom": 0, "magnetic_order_without_4f_moments": "none"}, "notes_on_the_results": {"notes": ["Every transition is moved up by 0.66 eV, which makes the least direct gap 3.86 eV, as in HSE06. The band gap in HSE06 is 3.65 eV, and without phonons nothing is absorbed between the two.", "The transition across r²SCAN+rVV10's least direct gap, at the zone-boundary point k = (0, 1, 0), is forbidden or nearly so: its Kane energy 2|p|²/m is under 0.01 eV. The first transition at that point whose mean Kane energy is 1 eV or more lies 0.88 eV higher.", "Direct absorption that is under 1 per μm, but can still matter in a thick piece, begins at the least direct gap of 3.86 eV.", "Some polarisation reaches 1 per μm at 4.01 eV, and at 4.58 eV all of them do, a spread of 0.58 eV. By axis, it is first reached at 4.58 eV along a, 4.47 eV along b and 4.01 eV along c. In between, the strongest absorption falls back to 1.0 per μm, at 4.24 eV.", "Up to 11 eV, the mean ε₂, smoothed, has a peak of 8.1 at 7.1 eV."], "on_the_method": {"known_error": "We have no test with 4f electrons held in the core, and in our tests on 54 other crystals with direct gaps over 1.2 eV, it missed the refractive index measured below the gap by 3% on average."}}, "run_times": {"this_property": ["Our DFT code, HSE06 single point (8 atoms, 48 k-points): 22 s on 16 vCPUs (AMD EPYC).", "Our DFT code, r²SCAN+rVV10 single point with independent-particle optics, 2 runs (8 atoms, 80 k-points): 21 s (1 k-point for the optics, 29 empty bands) and 2.0 min (53 empty bands) on 4 vCPUs (AMD EPYC).", "Together these used 15 vCPU-minutes."]}}